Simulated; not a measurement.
{"formula": "Al8SbAs7", "space_group": "F-43m", "property": "a dopant's or impurity's charge states, levels and formation energy", "of": {"defect": "Pb on Al's site", "site": ["Al", "16e", 0.6246, 0.6246, 0.6246]}, "series": ["Guests on Al's site in Al8SbAs7 (F-43m)", "Pb on Al's site in different crystals"], "results": {"r²SCAN": {"method": {"name": "r²SCAN supercell at one k-point, searched from several starting structures in PBEsol, corrected for its size, and set against HSE06's band edges, with the energies of the states that are stable or nearly so from a larger supercell of 128 atoms at four k-points", "program": "VASP 6.6.1 for the supercells and the alignment of the band edges, and our DFT code for the host's permittivities, gap in HSE06 and competing phases, with our own scripts for the search, the relaxations and the size correction", "known_error": "As it's run here, 16 levels of single donors were 0.12 eV from measured ones on average, or 39% of their mean depth. It gave no value for 4 more, which may be the harder ones. The tests of the method as it's run here weren't blind: the calculation, and our rules for which values count, were refined after results on those cases had been seen, though nothing was fitted to them. With earlier builds and no larger supercell, a blind test missed our pass mark on 20 donors, whose depths were 0.15 eV from measured ones on average (75% of the mean depth). Formation energies were checked only for 8 interstitial 3d metals in Si, and were 0.43 eV (16%) from measured ones on average, and mostly too low.", "formation_energies": "They are VASP's, all raised by 0.02 eV, which is our DFT code's difference from it on single points at a charge of +1, each with its own elements. That is because VASP's PAW files here are lighter."}, "values": {"host_band_gap_in_HSE06_eV": 1.65, "stable_charges": [1, 0, -1], "transition_levels": [{"charges": "+1/0", "above_valence_band_eV": 1.15, "below_conduction_band_eV": 0.51}, {"charges": "0/-1", "above_valence_band_eV": 1.65, "below_conduction_band_eV": 0.0}], "formation_energy_with_fermi_level_at_valence_band_top_eV": {"+1": 0.49, "0": 1.64, "-1": 3.29}, "formation_energy_with_fermi_level_in_mid_gap_eV": 1.32, "growth_for_these_energies": {"favours_the_defect": "most", "chemical_potentials_from_elements_at_0_K_eV": {"Pb": -0.1, "Al": -0.54}, "in_equilibrium_with": ["the phases into which the crystal would decompose, in its place", "elemental Sb", "solid Pb₃Sb₂ from Alexandria", "solid AlSb from the Materials Project"]}, "unpaired_electrons": {"+1": 0, "0": 1, "-1": 0}}, "bader_charges": {"method": "Bader's partition of r²SCAN's density in our DFT code, on VASP's structures and spins, in units of e. They are usually much smaller than formal charges.", "by_the_cell's_charge": {"+1": {"guest": 0.62, "atom_that_it_replaces": 2.09, "nearest_neighbours": [{"element": "As", "count": 4, "mean_charge": -1.6, "in_the_perfect_crystal": -2.09}]}, "0": {"guest": 0.61, "atom_that_it_replaces": 2.09, "nearest_neighbours": [{"element": "As", "count": 4, "mean_charge": -1.74, "in_the_perfect_crystal": -2.09}]}, "−1": {"guest": 0.6, "atom_that_it_replaces": 2.09, "nearest_neighbours": [{"element": "As", "count": 4, "mean_charge": -1.88, "in_the_perfect_crystal": -2.09}]}}}, "second_code": {"method": "Our DFT code repeated the stable states in r²SCAN as single points on VASP's structures and spins, with its own PAW files and its own energies of the elements. It then searched each for a lower electronic state, with the spin free and the atoms held. The structures, the band edges, any change in a larger supercell and any hydrogen-like estimate are taken from the first calculation, so those aren't checked.", "levels_above_valence_band": {"(+1/0)": {"VASP_eV": 1.15, "dft_eV": 1.16, "difference_as_percent_of_the_gap": 0.8}, "(0/−1)": {"VASP_eV": 1.65, "dft_eV": 1.66, "difference_as_percent_of_the_gap": 0.2}}, "formation_energy_from_the_elements_in_mid_gap": {"VASP_eV": 1.75, "dft_eV": 1.76, "difference_as_percent": 1.0}, "search_by_charge": {"+1": "It found no state more than 0.05 eV lower.", "0": "It found no state more than 0.05 eV lower.", "−1": "It found no state more than 0.05 eV lower."}}, "g0w0": {"method": "Our DFT code ran G₀W₀ from r²SCAN, without spin–orbit coupling, on the host's own cell, with a k-mesh of 2×2×2, and on the defect's closed shells, with the supercell's 64 sites and one k-point. A closed shell's quasiparticle gives the level with the atoms held, and our own code corrects that for the cell's size, taking its charge as a point. VASP's energy of the relaxation that follows is added where an electron leaves, and subtracted where one arrives. A level that takes several electrons at once is the mean of its steps. These levels weren't converged in the cell's size or checked against measurements, and a d or f level can depend strongly on the functional from which G₀W₀ starts.", "host's_gap_eV": 1.96, "levels": {"(+1/0)": {"r²SCAN's_level_as_percent_of_HSE06's_gap": 69, "G₀W₀'s_level_above_its_valence_band_eV": 1.31, "as_percent_of_its_gap": 67, "steps": [{"from_charge": 1, "to_charge": 0, "G₀W₀'s_level_with_the_atoms_held_eV": 1.47, "r²SCAN's_relaxation_energy_eV": 0.18, "change_in_a_larger_supercell_eV": 0.03}]}, "(0/−1)": {"r²SCAN's_level_as_percent_of_HSE06's_gap": 100, "G₀W₀'s_level_above_its_valence_band_eV": 1.78, "as_percent_of_its_gap": 91, "steps": [{"from_charge": -1, "to_charge": 0, "G₀W₀'s_level_with_the_atoms_held_eV": 1.37, "r²SCAN's_relaxation_energy_eV": 0.29, "change_in_a_larger_supercell_eV": 0.11}]}}}}, "HSE06": {"method": {"name": "HSE06 supercell at one k-point, with the atoms relaxed from where r²SCAN left them after a search in PBEsol, and corrected for its size, with r²SCAN's changes of energy in a larger supercell of 128 atoms at four k-points", "program": "Our DFT code, after the semilocal runs in VASP 6.6.1, with our own scripts for the search, the relaxations and the size correction", "known_error": "As it's run here, 19 levels of single donors were 0.10 eV from measured ones on average, or 32% of their mean depth. It gave no value for 1 more, which may be the harder ones. The tests of the method as it's run here weren't blind: the calculation, and our rules for which values count, were refined after results on those cases had been seen, though nothing was fitted to them. With an earlier build of VASP, no larger supercell and the atoms held, a blind test missed our pass mark on 20 donors, whose depths were 0.13 eV from measured ones on average (59% of the mean depth)."}, "values": {"host_band_gap_eV": 1.66, "stable_charges": [1, 0, -1], "transition_levels": [{"charges": "+1/0", "above_valence_band_eV": 1.2, "below_conduction_band_eV": 0.46}, {"charges": "0/-1", "above_valence_band_eV": 1.63, "below_conduction_band_eV": 0.04}], "capture_of_a_carrier": {"check_of_the_relaxation_energy": {"method": "r²SCAN in VASP, on its own structures, corrected for each cell's size", "in_the_first_supercell_at_one_k_point_eV": 0.16, "in_128_atoms_with_four_k_points_eV": 0.19}, "charge_before": 0, "captures": "hole", "zero_phonon_line_eV": 1.2, "relaxation_energy_eV": 0.2, "mean_phonon_energy_meV": 33, "huang_rhys_factor": 5.9, "classical_barrier_to_nonradiative_capture_eV": 1.27, "emission_peak_if_radiative_eV": 1.01, "emission_width_at_300_K_eV": 0.25}}}, "DD-RSH-CAM": {"method": {"name": "DD-RSH-CAM supercell at one k-point, with the atoms relaxed from where r²SCAN left them after a search in PBEsol, and corrected for its size, with r²SCAN's changes of energy in a larger supercell of 128 atoms at four k-points", "program": "Our DFT code, after the semilocal runs in VASP 6.6.1, with our own scripts for the search, the relaxations and the size correction", "known_error": "As it's run here, 20 levels of single donors were 0.15 eV from measured ones on average, or 50% of their mean depth, and mostly too deep. The tests of the method as it's run here weren't blind: the calculation, and our rules for which values count, were refined after results on those cases had been seen, though nothing was fitted to them. With an earlier build of VASP, no larger supercell and the atoms held, a blind test missed our pass mark on 17 donors, whose depths were 0.19 eV from measured ones on average (79% of the mean depth)."}, "values": {"host_band_gap_eV": 1.78, "stable_charges": [1, 0, -1], "transition_levels": [{"charges": "+1/0", "above_valence_band_eV": 1.31, "below_conduction_band_eV": 0.48}, {"charges": "0/-1", "above_valence_band_eV": 1.71, "below_conduction_band_eV": 0.07}], "capture_of_a_carrier": {"check_of_the_relaxation_energy": {"method": "r²SCAN in VASP, on its own structures, corrected for each cell's size", "in_the_first_supercell_at_one_k_point_eV": 0.16, "in_128_atoms_with_four_k_points_eV": 0.19}, "charge_before": 0, "captures": "hole", "zero_phonon_line_eV": 1.31, "relaxation_energy_eV": 0.2, "mean_phonon_energy_meV": 33, "huang_rhys_factor": 6.0, "classical_barrier_to_nonradiative_capture_eV": 1.57, "emission_peak_if_radiative_eV": 1.11, "emission_width_at_300_K_eV": 0.25}}}}, "formation_energy_from_the_elements_in_mid_gap": {"about": "The guest comes from its element at 0 K, and any atom that it replaces returns to its own, so no compound limits their chemical potentials. The Fermi level is in the middle of HSE06's gap, and each method has its own lowest charge there. The elements have r²SCAN's structures and magnetic orders in each method, but for weak moments and moves worth under 0.05 eV, and any change that r²SCAN found in a larger supercell is added in each. Unless it's noted otherwise, the r²SCAN and rev-vdW-DF2 values are VASP's, shifted by our DFT code's difference from it on single points in r²SCAN. The HSE06 value comes from the same code and supercells as its levels, with no dispersion forces. The rev-vdW-DF2 value comes from single points in VASP on r²SCAN's structures and spins, at each charge within 0.5 eV of the lowest in r²SCAN. HSE06's and rev-vdW-DF2's formation energies haven't been checked against measurements.", "r²SCAN": {"program": "VASP, shifted towards our DFT code", "charge": 1, "energy_eV": 1.76}, "HSE06": {"program": "our DFT code", "charge": 1, "energy_eV": 1.87, "by_charge_with_fermi_level_at_valence_band_top_eV": {"+1": 1.03, "0": 2.24, "−1": 3.87}}, "rev-vdW-DF2": {"program": "VASP, shifted towards our DFT code", "charge": 1, "energy_eV": 1.88}, "agreement": {"on_the_sign": "they agree", "spread_eV": 0.12, "spread_as_percent_of_the_mean_size": 7}}, "explaining_quantities": {"about": "These are for the first supercell, and the charges that came out stable, except those whose energy is only an estimate. Each functional relaxes from the last one's structure, and stops once it's predicted to gain under 8 meV more (16 in r²SCAN, after its first step), so distances may be a few hundredths of an Å off its own minimum, or still the last one's. One k-point can split bonds that should be equal, by as much as 6% for a soft centre in a narrow gap, and so a splitting of that size doesn't show a real distortion. A guest's move off its site may be false too. Orbitals are Kohn–Sham ones at the supercell's one k-point, which misses the band edges, and count from that functional's own valence-band top with no correction for the cell's charge, so they aren't transition levels. The nearest atoms needn't all be bonded.", "host_band_edges_on_r²SCAN's_structure_with_the_mean_potentials_aligned": {"r²SCAN": {"valence_band_top_eV": 0.0, "conduction_band_bottom_eV": 1.37}, "HSE06": {"valence_band_top_eV": -0.25, "conduction_band_bottom_eV": 1.4}}, "host_static_permittivity_in_r²SCAN_principal_values": [10.5, 10.5, 10.5], "r²SCAN": {"moments_and_shares": "within VASP's atomic spheres", "nearest_atoms_of_the_replaced_atom_Å": {"As": [2.48, 2.48, 2.48, 2.49]}, "by_charge": {"+1": {"no_atom_moved_in_this_functional": true, "nearest_atoms_Å": {"As": [2.7, 2.7, 2.7, 2.71]}, "guest_off_its_site_Å": 0.06, "largest_move_of_a_host_atom_Å": 0.28, "the_cell's_moment_μB": 0, "highest_filled_orbital": {"eV": -0.21, "percent_on_the_guest": 0}, "lowest_empty_orbital": {"eV": 1.08, "percent_on_the_guest": 26}}, "0": {"no_atom_moved_in_this_functional": true, "nearest_atoms_Å": {"As": [2.76, 2.76, 2.76, 2.78]}, "guest_off_its_site_Å": 0.03, "largest_move_of_a_host_atom_Å": 0.29, "the_cell's_moment_μB": 1, "moment_on_the_guest_μB": 0.1, "highest_filled_orbital": {"eV": 0.93, "percent_on_the_guest": 25}, "lowest_empty_orbital": {"eV": 1.29, "percent_on_the_guest": 25}}, "-1": {"nearest_atoms_Å": {"As": [2.82, 2.82, 2.82, 2.87]}, "guest_off_its_site_Å": 0.41, "largest_move_of_a_host_atom_Å": 0.46, "the_cell's_moment_μB": 0, "highest_filled_orbital": {"eV": 0.96, "percent_on_the_guest": 23}, "lowest_empty_orbital": {"eV": 1.84, "percent_on_the_guest": 2}}}}, "HSE06": {"moments_and_shares": "Hirshfeld's and Voronoi's, in our DFT code", "nearest_atoms_of_the_replaced_atom_Å": {"As": [2.48, 2.49, 2.49, 2.49]}, "by_charge": {"+1": {"nearest_atoms_Å": {"As": [2.67, 2.67, 2.67, 2.68]}, "guest_off_its_site_Å": 0.05, "largest_move_of_a_host_atom_Å": 0.24, "the_cell's_moment_μB": 0, "highest_filled_orbital": {"eV": -0.21, "percent_on_the_guest": 0}, "lowest_empty_orbital": {"eV": 1.56, "percent_on_the_guest": 15}}, "0": {"nearest_atoms_Å": {"As": [2.75, 2.76, 2.76, 2.76]}, "guest_off_its_site_Å": 0.03, "largest_move_of_a_host_atom_Å": 0.28, "the_cell's_moment_μB": 1, "moment_on_the_guest_μB": 0.11, "highest_filled_orbital": {"eV": 1.06, "percent_on_the_guest": 14}, "lowest_empty_orbital": {"eV": 1.65, "percent_on_the_guest": 14}}, "-1": {"nearest_atoms_Å": {"As": [2.81, 2.82, 2.82, 2.86]}, "guest_off_its_site_Å": 0.38, "largest_move_of_a_host_atom_Å": 0.44, "the_cell's_moment_μB": 0, "highest_filled_orbital": {"eV": 1.06, "percent_on_the_guest": 13}, "lowest_empty_orbital": {"eV": 2.14, "percent_on_the_guest": 1}}}}, "DD-RSH-CAM": {"moments_and_shares": "Hirshfeld's and Voronoi's, in our DFT code", "nearest_atoms_of_the_replaced_atom_Å": {"As": [2.48, 2.49, 2.49, 2.49]}, "by_charge": {"+1": {"nearest_atoms_Å": {"As": [2.67, 2.68, 2.68, 2.68]}, "guest_off_its_site_Å": 0.05, "largest_move_of_a_host_atom_Å": 0.24, "the_cell's_moment_μB": 0, "highest_filled_orbital": {"eV": -0.22, "percent_on_the_guest": 0}, "lowest_empty_orbital": {"eV": 1.75, "percent_on_the_guest": 14}}, "0": {"nearest_atoms_Å": {"As": [2.75, 2.76, 2.76, 2.76]}, "guest_off_its_site_Å": 0.03, "largest_move_of_a_host_atom_Å": 0.29, "the_cell's_moment_μB": 1, "moment_on_the_guest_μB": 0.11, "highest_filled_orbital": {"eV": 1.07, "percent_on_the_guest": 14}, "lowest_empty_orbital": {"eV": 1.83, "percent_on_the_guest": 13}}, "-1": {"nearest_atoms_Å": {"As": [2.81, 2.81, 2.82, 2.87]}, "guest_off_its_site_Å": 0.41, "largest_move_of_a_host_atom_Å": 0.45, "the_cell's_moment_μB": 0, "highest_filled_orbital": {"eV": 1.05, "percent_on_the_guest": 13}, "lowest_empty_orbital": {"eV": 2.25, "percent_on_the_guest": 1}}}}}, "structure": {"host": {"relaxed_in": "r²SCAN", "relaxed_by": "our DFT code", "cell": {"a": 11.485}, "sites": [["Al", "16e", 0.13, 0.13, 0.13], ["Al", "16e", 0.6246, 0.6246, 0.6246], ["Sb", "4a", 0, 0, 0], ["As", "4b", 0.5, 0.5, 0.5], ["As", "24g", 0.5005, 0.25, 0.25]], "starting_structure": "an ordered model of a disordered alloy, made by putting other elements into a structure from the Materials Project or the Crystallography Open Database and relaxing it with the learned potential PET-OMat"}, "defect_in_r²SCAN": {"supercell_vectors_Å": [[0.0, 11.485, 0.0], [-11.485, 0.0, 0.0], [0.0, 0.0, 11.485]], "the_16_nearest_atoms_from_the_guest_by_charge_Å": {"+1": [["As", -1.59, -1.59, -1.51], ["As", -1.59, 1.5, 1.59], ["As", 1.5, -1.59, 1.59], ["As", 1.56, 1.57, -1.57], ["Al", 2.9, 2.9, 0.05], ["Al", 2.83, 0.0, -2.97], ["Al", -0.01, 2.83, -2.97], ["Al", -2.94, -0.03, -2.88], ["Al", -0.03, -2.94, -2.88], ["Al", 2.88, -0.02, 2.94], ["Al", -0.02, 2.88, 2.94], ["Al", 2.81, -3.01, 0.07], ["Al", -3.01, 2.81, 0.07], ["Al", -2.95, -2.95, 0.06], ["Al", -0.02, -3.02, 2.88], ["Al", -3.02, -0.02, 2.88]], "0": [["As", -1.58, -1.58, -1.63], ["As", -1.58, 1.63, 1.58], ["As", 1.63, -1.58, 1.58], ["As", 1.6, 1.61, -1.6], ["Al", -2.9, -2.89, -0.03], ["Al", 0.07, -2.97, 2.83], ["Al", -2.97, 0.08, 2.83], ["Al", 0.01, -2.9, -2.94], ["Al", -2.9, 0.01, -2.94], ["Al", 2.94, 0.01, 2.9], ["Al", 0.01, 2.94, 2.9], ["Al", 2.88, -2.97, 0.04], ["Al", -2.97, 2.88, 0.04], ["Al", 2.86, 0.06, -2.99], ["Al", 2.93, 2.93, -0.01], ["Al", 0.06, 2.86, -2.99]], "-1": [["As", -1.42, -1.41, -1.98], ["As", 1.99, -1.43, 1.4], ["As", -1.43, 1.99, 1.4], ["As", 1.65, 1.66, -1.66], ["Al", -2.68, -2.68, -0.31], ["Al", 0.36, -2.74, 2.61], ["Al", -2.75, 0.36, 2.61], ["Al", 3.19, 0.22, 2.68], ["Al", 0.21, 3.2, 2.67], ["Al", 0.21, -2.68, -3.2], ["Al", -2.69, 0.22, -3.2], ["Al", 3.14, -2.76, -0.2], ["Al", -2.76, 3.15, -0.2], ["Sb", -1.18, -1.18, 4.0], ["Al", 3.07, 3.08, -0.25], ["Al", 3.01, 0.29, -3.15]]}}}, "notes": {"on all the methods": ["Charges from +1 to −1 were calculated, in a supercell of 64 atoms whose images lie 11.5 Å apart. There, at one mean-value k-point, away from Γ, VASP relaxed 39 defect structures with PBEsol, and then, with r²SCAN, the best at each charge that the defect held. A relaxation stops, often at its first step in the second functional, once it is predicted to gain under 4 meV more in the first or 8 meV in the second (16 after its first step), and that gain is counted. One that runs out of steps may have up to 50 meV left. The size correction (after Kumagai and Oba) uses a static permittivity of 10.5. Of the structures in PBEsol, 12 began from random distortions on the reported site, at charges of +1, 0 and −1. Where PBEsol left other forms near the best there, the lowest few were relaxed in r²SCAN too. Last, four in PBEsol began from the best structure of a nearby charge. That stage found no clearly lower state that is counted. Since the first supercell's size can decide between close structures, one more of them, at a charge of −1, was relaxed in r²SCAN in a larger one too. No clearly lower state came of that. Each of two sites of Al had its own search through the charges. The numbers here are for the site Al2, on which the defect costs least in r²SCAN, to within 0.05 eV, at a charge of 0.", "Spin–orbit coupling is left out, and could move a level in the 6p shell of Pb by half an eV or more, though hardly one in its 6s shell.", "The levels on the other site are only for information, and are from r²SCAN's energies in the first supercell, counted from HSE06's valence-band top. On Al1 it costs 0.02 eV less in mid-gap, and has (+1/0) at 1.39 eV.", "Only the nearest neighbours are listed, so longer bonds may be left out.", "An element's sites are numbered in the order in which the structure lists them.", "Every value leaves out spin–orbit coupling, which in r²SCAN narrows the host's gap by 0.13 eV (9%).", "The host was relaxed with its symmetry kept. On a coarser k-mesh that both codes took, VASP's gap with the supercell's PAW files differs from our DFT code's in HSE06 by +0.020 eV (+1.2%), and in DD-RSH-CAM by +0.085 eV (+4.8%). The conduction-band bottom is set by our DFT code's gap, so depths below it from VASP's cells would change by as much against VASP's own.", "DD-RSH-CAM's share of exact exchange comes from the electronic permittivity in r²SCAN, and wasn't made self-consistent. Fitted to the screening in the random-phase approximation on r²SCAN's bands, its inverse range is 1.18 Å⁻¹.", "The search can still miss a lower structure. In 91 settled defects of a random sample, twelve further random starting structures at each charge that they held lowered the least energy at some Fermi level by over 0.1 eV in 11, in r²SCAN's first supercell. The median of those falls was 0.4 eV (17% of the gap), and the largest 1.9 eV. Counting unstable charges too, 27 of 424 states fell by over 0.1 eV. This record's values include no such further random structures.", "To scale any error here, 0.1 eV is 6% of this crystal's gap in HSE06. The tests and other runs of ours that the methods' notes cite mostly used earlier builds of the programs."], "on r²SCAN": ["Aligned by the mean electrostatic potential, HSE06's valence-band top lies 0.25 eV below r²SCAN's, and its conduction-band bottom 0.03 eV above r²SCAN's, whose gap is 1.37 eV with the supercell's settings. Unless it is said below, a deep level stays put while those edges move, so its depth changes by that edge's shift.", "With r²SCAN, VASP also relaxed the states that are stable or nearly so in a larger supercell, of 128 atoms whose images lie 16.2 Å apart, and corrected them likewise. That changed their energies by −0.01 eV at +1, +0.02 eV at 0 and +0.13 eV at −1. In that cell they and the perfect crystal were last relaxed with four k-points in place of one, which by itself changed their energies by up to 0.03 eV. The results include those changes, while the structures and the relaxation that follows a capture are the first cell's. Any other charge takes the change of the nearest one that was repeated. Counting from the valence-band top, the first cell alone gave (+1/0) at 1.12 eV; (0/−1) at 1.54 eV. A still larger cell might move (0/−1) by up to as much again, either way.", "At a charge of +1, it has 4 As at 2.71 Å, where Al had 4 As at 2.48 Å. At a charge of 0, with one unpaired electron and 83% of the atoms' spin on one Pb and four As, it has 4 As at 2.77 Å, where Al had 4 As at 2.48 Å. At a charge of −1, it has 4 As at 2.82 to 2.87 Å, where Al had 4 As at 2.48 Å, and lies 0.4 Å off the site.", "These energies put the crystal 20 meV per atom above its competing phases of other formulas, which is within the functional's error, so it is taken as level with them, which narrows the chemical potentials' range or fixes them.", "The atoms then move, by 2.1 amu^½ Å in mass-weighted distance, and give 0.16 eV to phonons, so the emission peaks at 0.98 eV. Of that relaxation, 0.02 eV is the correction for the cell's size, mostly for the ions' polarisation beyond it. The motion and its forces are only those within the cell. By the forces that set off that motion, the phonons' mean energy is 31 meV, and so the Huang–Rhys factor is 5.3. That makes the band 0.17 eV wide at half its height in the cold, and 0.23 eV at 300 K. The two states' parabolas cross 1.5 eV up, which is the classical barrier to capture without light. Any error in HSE06's gap passes into these energies. Stiff modes rule the phonons' mean energy, so the Huang–Rhys factor is a lower bound. In our tests of an earlier version of this method in GaN, emission peaks were 0.15 to 0.9 eV too low, or 4 to 26% of its gap.", "These further numbers aren't settled. At a charge of 0 the search for a trapped electron found one that is bound by 0.69 eV, but only 24% of it lies on its leading atom. The distortion that traps the electron costs 0.15 eV, so that its light would peak at 0.81 eV.", "The level (0/−1) lies inside r²SCAN's own conduction band, and would leave the gap if it moved with that edge to HSE06's. The level (0/−1) lies so near the conduction-band bottom that the charge −1 may not be stable.", "The chemical potentials rest on energies at 0 K in r²SCAN, by our DFT code, of the elements, the host and any competing phases, each relaxed within its symmetry and searched for lower magnetic states in small cells. Those phases were picked from lists of known and predicted crystals by earlier calculations and learned potentials' estimates, so one may have been missed. Unmeasured cells that seem to be only the host with a little of the guest weren't counted.", "The potentials depend on a compound of which our lists have no measured structure. If it isn't really so stable, the defect would usually cost less."], "on HSE06": ["Our DFT code then relaxed the perfect cell and three of the defect's structures in HSE06, on the same lattice. The perfect cell's atoms moved by up to 0.01 Å, which gained 0.00 eV, and the defect's structures were given the same moves beforehand. The valence-band top and the gap of 1.66 eV are HSE06's by our DFT code for the crystal's own cell, whose atoms were relaxed likewise, but on a k-mesh and with its symmetry kept. That widened the gap by 0.01 eV.", "At each structure's end our DFT code searched for a lower electronic state, with the net spin free. The atoms were held in that search, so it can miss a state that is lower only once they have moved. For the states that count it found none more than 0.03 eV lower.", "With r²SCAN, VASP also relaxed the states that are stable or nearly so in a larger supercell, of 128 atoms whose images lie 16.2 Å apart, and corrected them likewise. That changed their energies by −0.01 eV at +1, +0.02 eV at 0 and +0.13 eV at −1. In that cell they and the perfect crystal were last relaxed with four k-points in place of one, which by itself changed their energies by up to 0.03 eV. HSE06 wasn't run in that cell, and its energies at those charges are given the same changes. A still larger cell might move a level by up to as much again, either way. Any other charge takes the change of the nearest one that was repeated.", "As the Fermi level rises through the gap, the defect's charge goes from +1 to 0, then −1. (+1/0) lies 1.20 eV above the valence-band top and 0.46 eV below the conduction-band bottom. (0/−1) lies 1.63 eV above the valence-band top and 0.04 eV below the conduction-band bottom.", "At a charge of +1, it has 4 As at 2.67 Å, where Al had 4 As at 2.49 Å. At a charge of 0, with one unpaired electron and 65% of the atoms' spin on four As and one Pb, it has 4 As at 2.76 Å, where Al had 4 As at 2.49 Å. At a charge of −1, it has 4 As at 2.81 to 2.86 Å, where Al had 4 As at 2.49 Å, and lies 0.4 Å off the site.", "The defect's own relaxation in HSE06 gained 0.01 eV at +1, 0.01 eV at 0 and 0.02 eV at −1.", "At a charge of 0 the defect can capture a hole from the valence-band top, which frees 1.20 eV. The atoms then move, by 2.1 amu^½ Å in mass-weighted distance, and give 0.20 eV to phonons, so the emission peaks at 1.01 eV. Of that relaxation, 0.03 eV is the correction for the cell's size, mostly for the ions' polarisation beyond it. The motion and its forces are only those within the cell. By the forces that set off that motion, the phonons' mean energy is 33 meV, and so the Huang–Rhys factor is 5.9. That makes the band 0.19 eV wide at half its height in the cold, and 0.25 eV at 300 K. The two states' parabolas cross 1.3 eV up, which is the classical barrier to capture without light. Any error in HSE06's gap passes into these energies. Stiff modes rule the phonons' mean energy, so the Huang–Rhys factor is a lower bound. This hybrid's light, as it's calculated here, wasn't checked against measurement.", "The level (0/−1) lies so near the conduction-band bottom that the charge −1 may not be stable."], "on DD-RSH-CAM": ["Our DFT code then relaxed the perfect cell and three of the defect's structures in DD-RSH-CAM, on the same lattice. The perfect cell's atoms moved by up to 0.01 Å, which gained 0.00 eV, and the defect's structures were given the same moves beforehand. The valence-band top and the gap of 1.78 eV are DD-RSH-CAM's by our DFT code for the crystal's own cell, whose atoms were relaxed likewise, but on a k-mesh and with its symmetry kept. That hardly changed the gap. DD-RSH-CAM's share of exact exchange falls from 100% at short range to 12% at long range, which is the inverse of the crystal's electronic permittivity, and is half way between at 0.4 Å.", "At each structure's end our DFT code searched for a lower electronic state, with the net spin free. The atoms were held in that search, so it can miss a state that is lower only once they have moved. For the states that count it found none more than 0.03 eV lower.", "With r²SCAN, VASP also relaxed the states that are stable or nearly so in a larger supercell, of 128 atoms whose images lie 16.2 Å apart, and corrected them likewise. That changed their energies by −0.01 eV at +1, +0.02 eV at 0 and +0.13 eV at −1. In that cell they and the perfect crystal were last relaxed with four k-points in place of one, which by itself changed their energies by up to 0.03 eV. DD-RSH-CAM wasn't run in that cell, and its energies at those charges are given the same changes. A still larger cell might move a level by up to as much again, either way. Any other charge takes the change of the nearest one that was repeated.", "As the Fermi level rises through the gap, the defect's charge goes from +1 to 0, then −1. (+1/0) lies 1.31 eV above the valence-band top and 0.48 eV below the conduction-band bottom. (0/−1) lies 1.71 eV above the valence-band top and 0.07 eV below the conduction-band bottom.", "That puts (+1/0) 0.51 eV and (0/−1) 0.00 eV below HSE06's conduction-band bottom.", "At a charge of +1, it has 4 As at 2.68 Å, where Al had 4 As at 2.48 Å. At a charge of 0, with one unpaired electron and 64% of the atoms' spin on four As and one Pb, it has 4 As at 2.76 Å, where Al had 4 As at 2.48 Å. At a charge of −1, it has 4 As at 2.81 to 2.87 Å, where Al had 4 As at 2.48 Å, and lies 0.4 Å off the site.", "The defect's own relaxation in DD-RSH-CAM gained 0.01 eV at +1, 0.00 eV at 0 and 0.01 eV at −1.", "At a charge of 0 the defect can capture a hole from the valence-band top, which frees 1.31 eV. The atoms then move, by 2.2 amu^½ Å in mass-weighted distance, and give 0.20 eV to phonons, so the emission peaks at 1.11 eV. Of that relaxation, 0.03 eV is the correction for the cell's size, mostly for the ions' polarisation beyond it. The motion and its forces are only those within the cell. By the forces that set off that motion, the phonons' mean energy is 33 meV, and so the Huang–Rhys factor is 6.0. That makes the band 0.19 eV wide at half its height in the cold, and 0.25 eV at 300 K. The two states' parabolas cross 1.6 eV up, which is the classical barrier to capture without light. Any error in DD-RSH-CAM's gap passes into these energies. Stiff modes rule the phonons' mean energy, so the Huang–Rhys factor is a lower bound. This hybrid's light, as it's calculated here, wasn't checked against measurement.", "The level (0/−1) lies so near the conduction-band bottom that the charge −1 may not be stable."]}, "run_times": ["HSE06 single point, with a search for lower states, in our DFT code, 2 runs (64 atoms): 121 to 123 s each on 8 vCPUs (AMD EPYC, Intel Xeon).", "HSE06 relaxation, with a search for lower states, in our DFT code, 4 runs (64 atoms): 130 to 755 s each on 8 vCPUs (AMD EPYC, Intel Xeon).", "HSE06 band edges of the host in our DFT code (16 atoms): 17 s on 16 vCPUs (AMD EPYC).", "HSE06 relaxation of the host's own cell in our DFT code (16 atoms): 30 s on 8 vCPUs (AMD EPYC).", "HSE06 band edges of the host in our DFT code (16 atoms): 30 s on 8 vCPUs (AMD EPYC).", "DD-RSH-CAM single point, with a search for lower states, in our DFT code, 2 runs (64 atoms): 134 to 166 s each on 8 vCPUs (AMD EPYC, Intel Xeon).", "DD-RSH-CAM relaxation, with a search for lower states, in our DFT code, 4 runs (64 atoms): 114 to 785 s each on 8 vCPUs (AMD EPYC, Intel Xeon).", "DD-RSH-CAM band edges of the host in our DFT code (16 atoms): 21 s on 16 vCPUs (AMD EPYC).", "DD-RSH-CAM relaxation of the host's own cell in our DFT code (16 atoms): 45 s on 8 vCPUs (AMD EPYC).", "HSE06 single point of a reference in our DFT code, 2 runs (1 atoms): 11 to 15 s each on 8 vCPUs (AMD EPYC).", "r²SCAN single point, with a search for lower states, in our DFT code, 4 runs (64 atoms): 60 to 300 s each on 8 vCPUs (Intel Xeon).", "r²SCAN single point of a reference in our DFT code, 2 runs (1 atoms): 2 to 4 s each on 8 vCPUs (AMD EPYC, Intel Xeon).", "G₀W₀ of the host in our DFT code (16 atoms): 87 s on 16 vCPUs (Intel Xeon).", "G₀W₀ of a doped supercell in our DFT code, 2 runs (64 atoms): 61 to 173 s each on 16 vCPUs (AMD EPYC, Intel Xeon)."]}